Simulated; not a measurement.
{"formula": "CsCuPaSe3", "space_group": "Cmcm", "property": "Bader charges", "method": {"name": "r²SCAN+rVV10, with Bader's analysis of the density", "program": "our DFT code", "known_error": "In our tests on over 100 crystals, our DFT code's and VASP's mean charges of an element differed by 0.01 e in the median, and by about 0.3 e at most, in perchlorates, where our DFT code's match a calculation with all the electrons."}, "notes": ["A Bader charge is not an oxidation state: in a salt it's usually smaller, and in an alloy it also counts how the atoms share the space.", "Our own script averages the atoms' charges, and gives any maximum of the density on a bond between two like atoms of a non-metal or metalloid to those atoms.", "The values leave out spin–orbit coupling.", "The remaining notes are on the crystal's structure and ground state.", "Few compounds of Pa have been made, so a missing competing phase is likelier than usual.", "A partly filled 5f shell has several states in r²SCAN, and a calculation can end in one that is up to 0.1 eV per atom above the lowest, with another gap and another ranking of the magnetic orders.", "r²SCAN puts the filled 5f levels of protactinium too high and the empty ones too low, so the real gap may be much wider than r²SCAN's.", "With spin–orbit coupling a gap in r²SCAN+rVV10 is usually too narrow, so it needn't be nearer the real one than the gap without.", "r²SCAN+rVV10 can choose the wrong magnetic order, or give one to a crystal that really has none."], "caution": "The crystal's structure or ground state is in some doubt; see the notes after the results.", "values": {"mean_charges_e": {"Cs": 0.8, "Cu": 0.33, "Pa": 2.07, "Se": -1.07}, "mean_basin_volumes_Å3": {"Cs": 37.0, "Cu": 14.9, "Pa": 20.9, "Se": 34.5}}, "structure": {"cell": {"a": 4.165, "b": 15.676, "c": 10.797}, "sites": [["Cs", "4c", 0, 0.2584, 0.25], ["Cu", "4c", 0, 0.534, 0.25], ["Pa", "4a", 0, 0, 0], ["Se", "4c", 0, 0.9439, 0.25], ["Se", "8f", 0, 0.3808, 0.5608]], "relaxed_in": "r²SCAN+rVV10", "starting_structure": "a calculated one from the Open Quantum Materials Database"}, "ground_state": {"method": "r²SCAN+rVV10", "program": "our DFT code", "energy_above_hull_meV_per_atom": 0, "magnetic_order": "antiferromagnetic"}, "notes_on_the_results": {"notes": ["The remaining notes are on the crystal's structure and ground state.", "The ground state's moments on protactinium are the spins alone, without the orbital moments that spin–orbit coupling brings. The real moments on protactinium, and their order, may be quite different, or they may vanish.", "The ground state's band edges weren't searched for again with spin–orbit coupling, so its gap with that may be too wide."]}, "run_times": {"this_property": ["Our DFT code, r²SCAN+rVV10 single point with Bader charges (24 atoms, 60 k-points, spin-polarised): 4.3 min on 16 vCPUs (Intel Xeon)."]}}